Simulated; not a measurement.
{"formula": "TaB2", "space_group": "P6/mmm", "property": "the elastic constants, and the bulk, shear and Young's moduli", "method": {"name": "small strains, starting from the crystal as relaxed in vdW-DF2", "program": "VASP 6.6.1", "run_in": "vdW-DF2", "as_run": ["VASP strained the relaxed crystal, in vdW-DF2."], "in_general": "The cell is strained slightly along each independent direction, its atoms are relaxed, and the elastic constants are read from the stresses, in the ground state's own method and magnetic order. The moduli are Hill's means for a dense polycrystal at 0 K. They say how a perfect crystal gives at first, and nothing of when it yields or breaks. Our DFT code, VASP or ABINIT gives the forces and stresses, and our own scripts fit the constants to them. Outside our DFT code they also relax the atoms, and they correct VASP's stress for its cutoff."}, "notes": ["VASP strained the relaxed crystal, in vdW-DF2."], "structure": {"cell": {"a": 3.101, "c": 3.457}, "sites": [["Ta", "1a", 0, 0, 0], ["B", "2d", "1/3", "2/3", 0.5]], "relaxed_in": "vdW-DF2", "starting_structure": "a measured one from the Crystallography Open Database"}, "values": {"bulk_modulus_in_GPa": 271, "shear_modulus_in_GPa": 150, "Young's_modulus_in_GPa": 380}, "notes_on_the_results": {"notes": ["Elastic constants in GPa (atoms relaxed under strains of about 2%, x along a and y in the plane of a and b): C₁₁ = 538, C₁₂ = 119, C₁₃ = 216, C₃₃ = 304, C₄₄ = 169.", "A polycrystal, by Hill's mean: bulk modulus 271 GPa, shear modulus 150 GPa, Young's modulus 380 GPa, Poisson's ratio 0.27."]}, "run_times": {"this_calculation": ["The learned potential PET-OMat, finite-difference Hessian to precondition DFT's relaxation, 4 runs (3 atoms): 1 to 10 s each on 4 vCPUs (AMD EPYC), summing to 18 s.", "VASP, vdW-DF2 relaxation in a fixed cell for the elastic constants, 4 runs (3 atoms, 12,096 k-points): from 54 s (1 step) to 6.7 min (3 steps) on 16 vCPUs, summing to 14 min.", "Together these used 3.7 vCPU-hours."]}}